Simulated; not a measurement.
{"formula": "Ba2BiSbO6", "space_group": "R-3", "property": "band gap", "method": {"name": "HSE06, without phonons or spin–orbit coupling, but for the values that name the coupling", "program": "dft", "known_error": "In our tests on 56 compounds of Tl, Pb or Bi, HSE06 without spin–orbit coupling missed the measured gap by 0.5 eV on average, and was usually too wide."}, "notes": ["HSE06's band edges were sought on its k-mesh, at points where the ground state's bands lie at or near their edges, and where its own levels pointed to a narrower gap. So a place that symmetry doesn't fix is usually taken from those bands, and is only rough.", "The change that spin–orbit coupling makes to the gap is from HSE06 made self-consistent with it.", "In our tests on 16 gaps under 4 eV, HSE06 with the coupling was 0.2 eV narrower than measured on average, and it can be 1 eV narrower in an ionic crystal.", "Coordinates of k are in the reciprocal axes of the conventional cell."], "structure": {"cell": {"a": 6.08, "c": 14.73}, "sites": [["Ba", "6c", 0, 0, 0.251], ["Bi", "3a", 0, 0, 0], ["Sb", "3b", 0, 0, 0.5], ["O", "18f", 0.027, 0.4679, 0.2448]], "relaxed_in": "r²SCAN", "starting_structure": "a measured one from the Crystallography Open Database"}, "values": {"band_gap_eV": 2.87, "gap_type": "indirect", "valence_top_at": "zone-boundary point k = (0, 0.5, 1)", "conduction_bottom_at": "zone-boundary point k = (0.5, 0, 0.5)", "least_direct_gap_eV": 3.98, "least_direct_gap_at": "near k = (0.47, 0.06, 0.43)", "band_gap_with_spin_orbit_eV": 2.58, "least_direct_gap_with_spin_orbit_eV": 3.7}, "ground_state": {"method": "r²SCAN", "program": "dft", "energy_above_hull_meV_per_atom": 0, "band_gap_eV": 2.34, "band_gap_with_spin_orbit_eV": 2.07, "magnetic_order": "none"}, "run_times": {"this_property": ["HSE06 single point with band energies, 2 runs (10 atoms): 7 s (3×3×3 k-mesh, bands at 3 k-points) and 12 s (4×4×4 k-mesh, bands at 2 k-points) on 16 vCPUs (AMD EPYC).", "HSE06+SOC single point with band energies (10 atoms, 3×3×3 k-mesh, bands at 3 k-points): 46 s on 16 vCPUs (AMD EPYC).", "Together these used 17 vCPU-minutes."]}}